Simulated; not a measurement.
{"formula": "Sr2MgTeO6", "space_group": "Fm-3m", "property": "Bader charges", "method": {"name": "r²SCAN, with Bader's analysis of the density", "program": "our DFT code", "known_error": "In our tests on over 100 crystals, our DFT code's and VASP's mean charges of an element differed by 0.01 e in the median, and by about 0.3 e at most, in perchlorates, where our DFT code's match a calculation with all the electrons."}, "notes": ["A Bader charge is not an oxidation state: in a salt it's usually smaller, and in an alloy it also counts how the atoms share the space.", "Our own script averages the atoms' charges, and gives any maximum of the density on a bond between two like atoms of a non-metal or metalloid to those atoms.", "The values leave out spin–orbit coupling.", "The remaining notes are on the crystal's structure and ground state.", "The gap in r²SCAN is typically 20 to 30% too narrow, by our tests."], "values": {"mean_charges_e": {"Sr": 1.64, "Mg": 1.77, "Te": 3.48, "O": -1.42}, "mean_basin_volumes_Å3": {"Sr": 16.0, "Mg": 4.4, "Te": 7.9, "O": 13.3}}, "structure": {"cell": {"a": 7.922}, "sites": [["Sr", "8c", 0.25, 0.25, 0.25], ["Mg", "4a", 0, 0, 0], ["Te", "4b", 0.5, 0.5, 0.5], ["O", "24e", 0.2585, 0, 0]], "relaxed_in": "r²SCAN", "starting_structure": "a calculated one from the Open Quantum Materials Database"}, "ground_state": {"method": "r²SCAN", "program": "our DFT code", "energy_above_hull_meV_per_atom": 0, "magnetic_order": "none"}, "run_times": {"this_property": ["Our DFT code, r²SCAN single point with Bader charges (10 atoms, 7×7×7 k-mesh): 8 s on 4 vCPUs (AMD EPYC)."]}}